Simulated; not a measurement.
{"formula": "HfSnCl6", "space_group": "P-31c", "property": "spin–orbit splittings at the band edges", "method": {"name": "r²SCAN with spin–orbit coupling", "program": "dft", "known_error": "In our tests on 11 semiconductors with no atom heavier than tellurium, r²SCAN's split-off energies were typically 5% under the measured ones (in Carrier and Wei, arXiv:cond-mat/0403409), while its gaps are usually too narrow, and its spin splittings have had only one test against measurement (Sakano et al., arXiv:1205.3005)."}, "notes": ["The bands, and so the gap, were made self-consistent with spin–orbit coupling, with no atom moved.", "The crystal has an inversion, which with time reversal keeps every level twofold, so no band's spins are split.", "Coordinates of k are in the reciprocal axes of the conventional cell.", "The remaining notes are on the crystal's structure and ground state.", "The gap of a halide in r²SCAN+rVV10 is typically 25 to 35% too narrow, by our tests."], "values": {"r²SCAN_gap_without_the_coupling_eV": 3.46, "r²SCAN_gap_with_the_coupling_eV": 3.37, "valence_top_at": "near k = (0.67, −0.33, 0.38)", "conduction_bottom_at": "near k = (0.17, 0.17, 0.5)", "valence_spin_splitting_meV": 0, "valence_spin_splitting_coefficient_α_eV_Å": 0, "conduction_spin_splitting_meV": 0, "conduction_spin_splitting_coefficient_α_eV_Å": 0}, "structure": {"cell": {"a": 6.861, "c": 11.44}, "sites": [["Hf", "2c", "1/3", "2/3", 0.25], ["Sn", "2a", 0, 0, 0.25], ["Cl", "12i", 0.0416, 0.3728, 0.1261]], "relaxed_in": "r²SCAN+rVV10", "starting_structure": "a calculated one from the Open Quantum Materials Database"}, "ground_state": {"method": "r²SCAN+rVV10", "program": "dft", "energy_above_hull_meV_per_atom": 7, "magnetic_order": "none"}, "notes_on_the_results": {"notes": ["Without the coupling, neither edge is a threefold level that lies clear of the other bands, so no split-off energy is given."]}, "run_times": {"this_property": ["r²SCAN single point, 2 runs (16 atoms): 18 s (32 k-points) and 32 s (144 k-points) on 4 vCPUs (Intel Xeon).", "r²SCAN single point with band energies, 2 runs (16 atoms, 32 k-points): 7 s (bands at 48 k-points) and 10 s (bands at 26 k-points) on 16 vCPUs.", "r²SCAN single point with band energies (16 atoms, 32 k-points, bands at 12 k-points): 21 s on 4 vCPUs (Intel Xeon).", "r²SCAN+SOC single point with band energies (16 atoms, 32 k-points, with a search for the band edges over many further k-points): 19 s on 16 vCPUs (Intel Xeon).", "Together these used 14 vCPU-minutes."]}}